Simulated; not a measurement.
{"what": "Modifying a surface, as before an etch: added I, on bare Al(111)", "coverage": "9 I atoms in the cell, which is 10.9 per nm², or 3/4 for each (1×1) cell of the unreconstructed face", "series": "The coverage changes, through 1, 3, 4, 6 and 9 in the cell.", "method": "Plane-wave PAW DFT in our DFT code, with a smooth cutoff centred on 570 eV, a shifted 4×4 mesh, a dipole correction, and Gaussian smearing of 0.2 eV, extrapolated to zero. Slabs and gases were relaxed in r²SCAN+rVV10. RPBE and rev-vdW-DF2 are single points on the r²SCAN+rVV10 structures and lattice, and of those only rev-vdW-DF2 has dispersion. The cell keeps the untreated lattice, so a modified layer can be strained. Energies have no zero-point, thermal or spin–orbit terms, and none is a barrier. Each slab's energy had a search for lower electronic states, spin-polarised ones included. Each gas is the lowest of a few shapes, in each functional's own lowest spin, which needn't be the measured ground state.", "starting_surface": "Al₆₀, over 82.7 Å². The slab was cut from the bulk crystal, with 5 atomic layers. The lowest 2 are held at the bulk's places.", "search": "Basin hopping with short anneals, on the learned potentials PET-MAD-XS and PET-MAD-S (1.6), which have no spin, tried 7,392 structures, with the added atoms on the surface, in its bonds and beneath it. From the lowest, 400 more were tried on another learned potential. In at least one round the lowest there didn't count, as part of its layer had come off or stood too high. The lowest structures at a lower coverage (repeated at other sites) and with other added elements were also tried here, first on a learned potential. The surface's own atoms could move, but none was added or lost. A structure didn't count if a molecule had come off, if two like added atoms had bonded, if one lay among the held atoms, or if it stood over 6 Å above the starting top. As that limit had refused lower structures here, a last search of 3,240 more, and then on the other potential, allowed 9 Å. DFT calculated 26 of them and relaxed 11, with PET-MAD-S choosing the optimiser's steps. DFT ranked them without spin, apart from the few that had a search for lower states. The lowest in this cell needn't be the real surface's form, nor one that it can reach.", "known_errors": "This kind's check against measurements passed for structures, and missed for energies and levels. In r²SCAN+rVV10, 25 bond lengths of adatoms on metals, Si and Ge were off by a mean 1.3% (0.03 Å), and the commonest site was right in all 30 layers, though for I on Ni(100) the lowest structure was a rebuilt one, and not the measured overlayer. It overbound H, O, Cl and I on metals by a mean 12% of the bond to the free atom (0.41 eV in 14 cases, against a mark of 8%), and by 28% in the four with a halogen. On those 14, rev-vdW-DF2 erred by 12% and RPBE by 5%. They take the lowest calculated coverage, which can be below the measured one. In r²SCAN+rVV10, eight changes of a work function, ionisation energy or electron affinity were off by a mean 38% (0.51 eV, against a mark of 25%), and 11 of 12 measured signs were right. The largest error was 87% (2.6 eV), for O on diamond, where the search found a rebuilt layer that the real surface needn't have. Against nine measured enthalpies of reactions among main-group gases, the bare electronic energies were off by a mean 2% (0.16 eV) in r²SCAN+rVV10, 8% in RPBE, 5% in rev-vdW-DF2 and 2% in HSE06. Against four of tungsten's fluorides, which also lack spin–orbit coupling, r²SCAN+rVV10 overbound by a mean 7% (0.9 eV). Removal energies haven't been checked against measurements, and aren't etch rates. They can jump by several eV between coverages, with how well the hole heals. Of about 1,600 whose remaining atoms another calculation also reached, a fifth were over 10% lower with the rest in its lowest known form. RPBE's removal energies can be far below the others'. In one test each on Si, TiN and HfO₂, relaxing the slabs in RPBE at its own volume raised them by 1, 5 and 19% (up to 0.65 eV), which closed under a fifth of that difference. A second search, twice as hard and from another seed, ended over 0.05 eV a cell above or below the first in 3 of 78 plain overlayers, and in 33 of 76 rebuilt layers. Those 33 differed by a median 3% of the mean reaction energy (0.04 eV), and four by over 10%. On the same structures and one k-point, VASP differed from our DFT code by a mean 0.7% in both 173 reaction energies (0.01 eV) and 100 removal energies (0.03 eV). Lower structures can still have been missed. A rebuilt layer's shift of levels depends on the structure that its search ended in, which all the methods share. In 76 such layers a second search moved it by a mean 22% (0.24 eV) in r²SCAN+rVV10, and by up to 2 eV, with a change of sign. It moved 78 plain overlayers' shifts by a mean 4%, and seven of those by 0.05 to 0.5 eV.", "doubts": ["Some of these results are doubtful; see the notes after them."], "lowest_structure_in_r²SCAN+rVV10": "Back bonds broken in the cell: 23. Added atoms that lie beneath a neighbour: 1. Atoms other than H, N, O, S and halogens that lie over 1.2 Å from the starting places that they best match: 3 Al (up to 6.6 Å; 3 lifted by over 1.5 Å, and at most 6.3). New bonds among the surface's own atoms: 2 Al–Al.", "reaction_energies_eV (negative is downhill)": [{"reaction": "1/2 I₂(g) → I(surface)", "mean_from_the_starting_surface": {"r²SCAN+rVV10": -1.35, "RPBE": -0.88, "rev-vdW-DF2": -1.3}, "methods_on_its_sign": "they agree", "mean_from_6_to_9_in_the_cell": {"r²SCAN+rVV10": -1.26, "RPBE": -0.72, "rev-vdW-DF2": -1.26}}, {"reaction": "I(g) → I(surface)", "mean_from_the_starting_surface": {"r²SCAN+rVV10": -2.39, "RPBE": -1.87, "rev-vdW-DF2": -2.42}, "methods_on_its_sign": "they agree"}, {"reaction": "HI(g) → I(surface) + 1/2 H₂(g)", "mean_from_the_starting_surface": {"r²SCAN+rVV10": -1.3, "RPBE": -0.84, "rev-vdW-DF2": -1.29}, "methods_on_its_sign": "they agree"}], "taking_off_an_atom": {"about": "The energy to take one atom of the surface into the gas, alone or with ligands from within 5 Å. PET-MAD-S ranked up to 12 unlike atoms that have enough within that reach, mostly with only their own and the nearest others, and DFT relaxed what the easiest of those left behind. That had no further search, so each value is an upper bound on its reaction's energy in this cell. A lone atom was taken from a modified site. Bonds and moves are net changes, since a like atom can drop into the hole. Only these products were tried.", "from_this_surface": [{"leaves_as": "AlI₂(g)", "its_unpaired_electrons_in_r²SCAN+rVV10": 1, "energy_eV": {"r²SCAN+rVV10": 2.4, "RPBE": 1.68, "rev-vdW-DF2": 2.27}, "methods_on_the_sign": "they agree", "bonds_cut": {"Al–I": 2}, "its_ligands": "It had 2 of its 2 ligands already.", "atoms_tried": 3, "largest_move_of_the_rest_Å": 0.43}, {"leaves_as": "AlI(g)", "its_unpaired_electrons_in_r²SCAN+rVV10": 0, "energy_eV": {"r²SCAN+rVV10": 2.26, "RPBE": 1.27, "rev-vdW-DF2": 1.96}, "methods_on_the_sign": "they agree", "bonds_cut": {"Al–Al": 1, "Al–I": 2}, "net_bonds_gained_by_the_rest": {"Al–I": 1, "Al–Al": -1}, "its_ligands": "It had 1 of its 1 ligand already.", "atoms_tried": 3, "largest_move_of_the_rest_Å": 3.58}, {"leaves_as": "AlI₃(g)", "its_unpaired_electrons_in_r²SCAN+rVV10": 0, "energy_eV": {"r²SCAN+rVV10": 1.4, "RPBE": 0.28, "rev-vdW-DF2": 1.31}, "methods_on_the_sign": "they agree", "bonds_cut": {"Al–I": 2}, "its_ligands": "It had 3 of its 3 ligands already.", "atoms_tried": 3, "largest_move_of_the_rest_Å": 0.52}], "from_the_starting_surface": [{"leaves_as": "Al(g)", "its_unpaired_electrons_in_r²SCAN+rVV10": 1, "energy_eV": {"r²SCAN+rVV10": 4.39, "RPBE": 3.73, "rev-vdW-DF2": 3.83}, "methods_on_the_sign": "they agree", "bonds_cut": {"Al–Al": 9}, "atoms_tried": 1, "largest_move_of_the_rest_Å": 0.04}]}, "the_modified_layer": {"about": "All in r²SCAN+rVV10, as means over each group. For the surface's own atoms, two numbers are the values before and after the modification. Bonds are judged by distance. A back bond joins two of the starting surface's atoms, other than H and terminal groups, and counts as broken once it's 25% longer or another atom has gone into it. ICOHP (more negative for a stronger covalent bond, and not a bond energy) and the bond order ICOBI come from our DFT code's own, still provisional projection, and compare only between bonds of the same elements. Bader's charges are left out where their basins are in doubt. Löwdin's depend on the projection, and show only trends.", "added_atoms": [{"atoms": "5 I, bonded to 2 Al", "height_over_those_Å": 1.65, "Bader_charge_e": -0.72, "Löwdin_charge_e": 0.03, "I–Al": {"length_Å": 2.799, "range_Å": [2.6, 3.12], "ICOHP_eV": -3.16, "ICOBI": 0.53}}, {"atoms": "3 I, bonded to 1 Al", "height_over_those_Å": 0.52, "Bader_charge_e": -0.73, "Löwdin_charge_e": -0.1, "I–Al": {"length_Å": 2.523, "range_Å": [2.48, 2.6], "ICOHP_eV": -5.5, "ICOBI": 0.94}}, {"atoms": "1 I, bonded to 2 Al, with at least one of those over 0.6 Å above it", "height_over_those_Å": 0.03, "Bader_charge_e": -0.75, "Löwdin_charge_e": 0.03, "I–Al": {"length_Å": 2.728, "range_Å": [2.63, 2.82], "ICOHP_eV": -3.76, "ICOBI": 0.62}}], "lowest_and_highest_added_atom_over_the_starting_top_Å": [0.59, 8.4], "mean_distance_to_the_nearest_like_added_atom_Å": {"I": 3.92}, "the_surface's_atoms": [{"atoms": "6 Al, bonded to 1 I of the added atoms", "rise_Å": -0.02, "change_of_Löwdin_charge_e": 0.01, "back_bonds_an_atom": {"before": 9.5, "kept": 8.0, "broken": 1.5}, "kept_back_bonds": {"to": "Al", "length_Å": [2.833, 2.835], "ICOHP_eV": [-1.89, -1.97], "ICOBI": [0.287, 0.301]}}, {"atoms": "1 lifted Al, bonded to 2 I of the added atoms", "rise_Å": 2.29, "Bader_charge_e": [0.01, null], "change_of_Löwdin_charge_e": -0.02, "back_bonds_an_atom": {"before": 9.0, "kept": 1.0, "broken": 8.0, "new": {"Al": 2.0}}, "kept_back_bonds": {"to": "Al", "length_Å": [2.82, 2.622], "ICOHP_eV": [-2.21, -3.86], "ICOBI": [0.337, 0.645]}}, {"atoms": "1 lifted Al, bonded to 3 I of the added atoms", "rise_Å": 3.29, "Bader_charge_e": [0.01, 1.09], "change_of_Löwdin_charge_e": 0.14, "back_bonds_an_atom": {"before": 9.0, "kept": 0.0, "broken": 9.0, "new": {"Al": 1.0}}}, {"atoms": "1 lifted Al, bonded to 4 I of the added atoms", "rise_Å": 6.27, "Bader_charge_e": [0.01, 2.21], "change_of_Löwdin_charge_e": 0.33, "back_bonds_an_atom": {"before": 9.0, "kept": 0.0, "broken": 9.0}}], "broken_back_bonds_in_the_cell": 23}, "levels_eV": {"work_function_before_and_after": {"r²SCAN+rVV10": [4.19, 5.07], "RPBE": [4.02, 4.9], "rev-vdW-DF2": [4.24, 5.13]}, "its_change": {"r²SCAN+rVV10": 0.88, "RPBE": 0.88, "rev-vdW-DF2": 0.89}}, "other_structures": {"others_that_r²SCAN+rVV10_relaxed_to_within_0.01_to_0.2_eV_a_cell": 1, "some_with_other_sites_or_bonds (which needn't be the next lowest)": [{"r²SCAN+rVV10_energy_above_this_one_eV_a_cell": 0.06, "added_atoms": "4 I bonded to 1 Al; 3 I bonded to 2 Al; 2 I bonded to 2 Al, with at least one of those over 0.6 Å above it. Broken bonds of the surface's own: 22. New ones: 2."}, {"r²SCAN+rVV10_energy_above_this_one_eV_a_cell": 1.1, "added_atoms": "4 I bonded to 1 Al; 3 I bonded to 2 Al; 2 I bonded to 2 Al, with at least one of those over 0.6 Å above it. Broken bonds of the surface's own: 38. New ones: 14."}, {"r²SCAN+rVV10_energy_above_this_one_eV_a_cell": 1.21, "added_atoms": "6 I bonded to 2 Al; 2 I bonded to 1 Al; 1 I bonded to 3 Al, with at least one of those over 0.6 Å above it. Broken bonds of the surface's own: 27. New ones: 1."}]}, "structure": {"about": "Relaxed in r²SCAN+rVV10, in Cartesian Å, and without its 36 deepest atoms.", "cell": [[9.77, 0.0, 0.0], [-4.885, 8.461, 0.0], [0.0, 0.0, 29.0]], "added": ["I 1.12 2.52 19.70", "I 4.93 7.62 17.30", "I 3.92 0.72 17.27", "I 0.81 2.95 15.61", "I 6.56 0.45 14.29", "I -1.25 6.22 14.27", "I 4.41 4.24 14.20", "I -4.64 8.12 13.41", "I -1.48 3.01 11.88"], "others": ["Al 1.35 1.27 17.57", "Al 3.98 0.31 14.59", "Al 2.67 2.29 13.58", "Al 4.16 4.22 11.33", "Al 1.53 8.34 11.33", "Al 1.58 2.87 11.27", "Al -0.86 6.95 11.24", "Al 4.11 1.33 11.21", "Al 3.97 7.01 11.17", "Al 1.65 5.59 11.15", "Al 1.70 0.02 11.14", "Al 6.51 5.63 11.04", "Al -1.61 2.83 9.06", "Al 8.12 0.03 8.98", "Al 5.74 1.41 8.98", "Al 0.80 1.43 8.97", "Al 3.28 2.82 8.96", "Al 5.66 7.11 8.91", "Al 0.80 4.24 8.90", "Al 5.71 4.19 8.90", "Al -1.60 5.64 8.88", "Al 0.82 7.05 8.87", "Al 3.30 0.00 8.85", "Al 3.26 5.62 8.84"]}, "notes_on_the_results": {"doubts": ["In rev-vdW-DF2 the program warned of: density in vacuum."]}, "run_times": ["r²SCAN+rVV10 relaxation of the starting surface in our DFT code, with other functionals' single points (60 atoms): 284 s on 16 vCPUs (AMD EPYC).", "r²SCAN+rVV10 relaxations of a gas in our DFT code, with other functionals' single points, 8 runs (1 to 4 atoms): 29 to 2,811 s each on 8 vCPUs (AMD EPYC, Intel Xeon).", "relaxations with the treatment undone, on the learned potential PET-MAD-S (1.6): 22 s on 32 vCPUs (AMD EPYC 9755).", "r²SCAN+rVV10 relaxations of the surfaces that products leave behind, in our DFT code, with other functionals' single points, 2 runs (59 to 67 atoms): 225 to 1,396 s each on 32 vCPUs (AMD EPYC 9755, Intel Xeon).", "basin hopping on the learned potentials PET-MAD-XS and PET-MAD-S (1.6), 3 runs (69 atoms): 1,109 to 1,325 s each on 16 vCPUs (AMD EPYC, Intel Xeon).", "random changes to structures, with no calculation, 4 runs: 5 to 6 s each on 4 vCPUs (AMD EPYC).", "relaxations with a learned potential, and not DFT, 6 runs (69 atoms): 1 to 22 s each on one shared H100.", "r²SCAN+rVV10 relaxations of a coverage's candidates in our DFT code, with other functionals' single points, 2 runs (69 atoms): 1,215 to 2,589 s each on 32 vCPUs (AMD EPYC 9755, Intel Xeon).", "a look for atoms to remove, on the learned potential PET-MAD-S (1.6): 46 s on 32 vCPUs (AMD EPYC 9755)."]}